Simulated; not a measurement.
{"formula": "Ti3V2Sb(PO4)6", "space_group": "R3", "property": "band gap", "method": {"name": "HSE06, without phonons or spin–orbit coupling, but for the values that name the coupling", "program": "dft", "known_error": "In our tests on seven magnetic oxides of Ti or V, HSE06's gap was 0.9 to 2.2 eV wider than the measured one."}, "notes": ["HSE06 can hold up moments and open a false gap in a compound that is really a metal, as many with one d electron or a mixed valence are.", "That is with the moments along c, and is only an estimate, since a magnet's band edges may be other states in the two methods.", "Coordinates of k are in the reciprocal axes of the conventional cell.", "The remaining notes are on the crystal's structure and ground state.", "r²SCAN+U can choose the wrong magnetic order, or give one to a crystal that really has none."], "caution": "The crystal's structure or ground state is in some doubt; see the notes after the results.", "structure": {"cell": {"a": 8.738, "c": 20.295}, "sites": [["Ti", "3a", 0, 0, 0], ["Ti", "3a", 0, 0, 0.2085], ["Ti", "3a", 0, 0, 0.5115], ["V", "3a", 0, 0, 0.3593], ["V", "3a", 0, 0, 0.8574], ["Sb", "3a", 0, 0, 0.7046], ["P", "9b", -0.0047, 0.3102, 0.6127], ["P", "9b", 0.006, 0.7035, 0.1061], ["O", "9b", -0.0052, 0.1628, 0.2759], ["O", "9b", 0.0175, 0.83, 0.7823], ["O", "9b", 0.0137, 0.818, 0.1648], ["O", "9b", 0.0852, 0.4104, 0.3487], ["O", "9b", 0.1596, 0.4738, 0.227], ["O", "9b", 0.1186, 0.6558, 0.7092], ["O", "9b", 0.1647, 0.484, 0.5967], ["O", "9b", 0.1684, 0.6762, 0.1076]], "relaxed_in": "r²SCAN+U (U = 1.4 eV on Ti and 1 eV on V)", "starting_structure": "a calculated one from the Materials Project"}, "values": {"band_gap_eV": 1.65, "gap_type": "direct", "valence_top_at": "zone-boundary point k = (0, 0.5, 1)", "conduction_bottom_at": "zone-boundary point k = (0, 0.5, 1)", "least_direct_gap_eV": 1.65, "band_gap_with_spin_orbit_eV": 1.64, "sizes_of_the_largest_moments_within_atomic_spheres_μB": {"V": 2.37, "Ti": 0.7}}, "ground_state": {"method": "r²SCAN+U", "program": "dft", "energy_above_hull_meV_per_atom": 68, "band_gap_eV": 0.79, "band_gap_with_spin_orbit_eV": 0.78, "magnetic_order": "ferrimagnetic", "kind_of_order_is_decided_in_this_method": false}, "notes_on_the_results": {"notes": ["Both edges belong to the majority spin.", "The gap with spin–orbit coupling is HSE06's, less the 0.01 eV that the coupling takes from the gap in r²SCAN+U on this structure.", "The remaining notes are on the crystal's structure and ground state.", "The crystal's relaxation moved far from the starting structure.", "The magnetic order is undecided, since the lowest states are too close to rank with confidence."]}, "run_times": {"this_property": ["HSE06 single point with band energies (36 atoms, 16 k-points, bands at 2 k-points, spin-polarised): 1.9 min on 16 vCPUs (AMD EPYC)."]}}